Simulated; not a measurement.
{"formula": "RuAs3", "space_group": "P-1", "property": "electric field gradients and quadrupole couplings", "method": {"name": "r²SCAN", "program": "dft", "known_error": "In our tests on 74 crystals, 83 quadrupole couplings of various elements lay typically 10% from the measured ones, and within 25% four times in five, though small ones can be far off."}, "notes": ["The gradients are for atoms at rest. Vzz is the tensor's principal value of largest size. A coupling is the size of eQVzz/h, for the isotope's tabulated quadrupole moment Q (Stone, IAEA, INDC(NDS)-0833, 2021). A site's number counts its element's sites in the structure's order."], "caution": "Some of these results are doubtful; see the notes after them.", "structure": {"cell": {"a": 6.222, "b": 6.33, "c": 8.641, "alpha": 111.36, "beta": 97.19, "gamma": 106.86}, "sites": [["Ru", "2i", 0.2214, 0.088, 0.4585], ["Ru", "2i", 0.2784, 0.8077, 0.8712], ["As", "2i", 0.1463, 0.3673, 0.154], ["As", "2i", 0.175, 0.0609, 0.7266], ["As", "2i", 0.1888, 0.5029, 0.5658], ["As", "2i", 0.3029, 0.4811, 0.9427], ["As", "2i", 0.3312, 0.0847, 0.1795], ["As", "2i", 0.3526, 0.739, 0.4153]], "relaxed_in": "r²SCAN", "starting_structure": "a guess, made by putting other elements into another crystal's structure, and relaxing or resizing it with learned potentials"}, "values": {"sites": {"Ru1": {"Vzz_1e21_V_per_m2": -4.75, "asymmetry": 0.96, "isotope": "101Ru", "quadrupole_coupling_size_MHz": 52.8, "highest_NQR_line_MHz": 14.1}, "Ru2": {"Vzz_1e21_V_per_m2": 6.6, "asymmetry": 0.71, "isotope": "101Ru", "quadrupole_coupling_size_MHz": 73.5, "highest_NQR_line_MHz": 20.4}, "As1": {"Vzz_1e21_V_per_m2": -9.1, "asymmetry": 0.7, "Vzz_axis": "at 70° to its shortest bond (to As)", "isotope": "75As", "quadrupole_coupling_size_MHz": 68.5, "highest_NQR_line_MHz": 36.9}, "As2": {"Vzz_1e21_V_per_m2": -18.5, "asymmetry": 0.67, "Vzz_axis": "at 37° to its shortest bond (to Ru)", "isotope": "75As", "quadrupole_coupling_size_MHz": 139, "highest_NQR_line_MHz": 74.6}, "As3": {"Vzz_1e21_V_per_m2": -12.6, "asymmetry": 0.08, "Vzz_axis": "at 79° to its shortest bond (to As)", "isotope": "75As", "quadrupole_coupling_size_MHz": 94.9, "highest_NQR_line_MHz": 47.5}, "As4": {"Vzz_1e21_V_per_m2": -12.3, "asymmetry": 0.55, "Vzz_axis": "at 19° to its shortest bond (to Ru)", "isotope": "75As", "quadrupole_coupling_size_MHz": 92.2, "highest_NQR_line_MHz": 48.4}, "As5": {"Vzz_1e21_V_per_m2": -17.7, "asymmetry": 0.59, "Vzz_axis": "at 83° to its shortest bond (to As)", "isotope": "75As", "quadrupole_coupling_size_MHz": 133, "highest_NQR_line_MHz": 70.3}, "As6": {"Vzz_1e21_V_per_m2": -17.0, "asymmetry": 0.64, "Vzz_axis": "at 88° to its shortest bond (to As)", "isotope": "75As", "quadrupole_coupling_size_MHz": 128, "highest_NQR_line_MHz": 68.3}}}, "ground_state": {"method": "r²SCAN", "program": "dft", "energy_above_hull_meV_per_atom": 27, "magnetic_order": "none"}, "notes_on_the_results": {"notes": ["By Löwdin's projections, As2's p orbital along the axis of Vzz holds 1.29 electrons, and the two across it 1.04 each on average; As5's p orbital along the axis of Vzz holds 1.29 electrons, and the two across it 1.03 each on average; As6's p orbital along the axis of Vzz holds 1.30 electrons, and the two across it 1.01 each on average. These counts move charge from anions to cations, so they compare only between sites with like neighbours, and to about 0.03 electron. In our tests such counts followed large changes of a gradient, but not always those of about 10%.", "Where the asymmetry is near 1, Vzz's sign and axis say little.", "The remaining notes are on the crystal's structure and ground state.", "At its size, the gap in r²SCAN is typically 20 to 40% too narrow, by our tests, and can be under half the real one."]}, "run_times": {"this_property": ["r²SCAN single point with electric field gradients (16 atoms, 144 k-points): 17 s on 16 vCPUs (AMD EPYC).", "r²SCAN single point (16 atoms, 144 k-points): 25 s on 16 vCPUs (AMD EPYC).", "Together these used 11 vCPU-minutes."]}}